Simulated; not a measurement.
{"material": "amorphous Si₅₃Al₄₇ oxide", "family": "silicate glasses and oxynitrides", "design": {"base": "Si", "second": "Al", "second_percent": 47, "third": null, "third_percent": 0, "fourth": null, "fourth_percent": 0, "nitrogen": 0}, "nominal_atomic_percent": {"Al": 17.0, "O": 63.83, "Si": 19.17}, "method": "One cell of this glass, which learned potentials quenched from the melt and DFT then relaxed. One cell's values scatter about the glass's. Springs kept the hot anions from pairing. So fast a quench leaves more disorder than a real glass has, and the composition may really crystallise or unmix. VASP then calculated the cells in r²SCAN+rVV10 at one k-point, without spin. A cell counts as relaxed if no force is over 0.15 eV/Å. A learned potential proposes how the ions follow a strain or a field, and directions in which it slides are pinned. That can leave one cell's modulus a fifth too high. The moduli are Voigt's averages, an upper bound. Neighbours are counted within 1.32 times the cation's usual distance to its three nearest anions, and their means are over the cations. The mean bond length averages each kind of bond's median. The formation energy is from the elements' crystals and molecules, whose runs had their own cutoff and k-meshes, with no correction. The electrons' responses are plain r²SCAN's. The spectrum is of independent electrons on a finer mesh, with the empty bands raised by HSE06's shift. Tauc's line is fitted where α is 30,000 to 200,000 per cm, and no gap is given where it ends well below the cells' lowest transitions. The index is at 633 nm, from ε∞ in a finite field, with that spectrum's dispersion.", "check_against_measurements": {"summary": "Against measurements on dense films and bulk glasses of oxides and oxynitrides, this method's mean error, and its root-mean-square error in a change, were: density 1% low and 5% (45 cases); Young's modulus 18% low and 21% (29 cases); index 1% high and 3% (34 cases); dielectric constant κ 3% low and 37% (76 cases); Tauc gap 13% low and 23% (31 cases, and 1 with no value). Over amorphous materials of all sorts, they were 1% high and 2% for 50 bond lengths, and 1% high and 13% for 53 coordination numbers. No formation energy or thermal conductivity was compared.", "properties": {"density": {"bar": "met", "least_change_taken_as_resolved": "12%"}, "Young's modulus": {"bar": "missed, with an error in a change of 21% (23% among films), against a bar of 11% and 64% for predicting no change", "least_change_taken_as_resolved": "26%"}, "refractive index": {"bar": "missed, with an error in a change of 4.1% among films, against a bar of 3.5% and 19% for predicting no change", "least_change_taken_as_resolved": "7%"}, "dielectric constant κ": {"bar": "missed, with an error in a change of 37% (45% among films), against a bar of 15% and 90% for predicting no change", "least_change_taken_as_resolved": "57%"}, "Tauc gap": {"bar": "missed, with an error in a change of 23%, against a bar of 9% and 39% for predicting no change", "least_change_taken_as_resolved": "26%"}, "mean bond length": {"bar": "missed, with an error in a change of 2.7% among films, against a bar of 2% and 22% for predicting no change", "least_change_taken_as_resolved": "4%"}, "mean coordination number": {"bar": "missed, with an error in a change of 13% (15% among films), against a bar of 10% and 69% for predicting no change", "least_change_taken_as_resolved": "17%"}}}, "atoms_in_the_cell": {"Al": 16, "O": 62, "Si": 19}, "density_g_per_cm3": 2.613, "youngs_modulus_gpa": 81.991, "mean_coordination": 4.143, "mean_bond_length_angstrom": 1.696, "formation_energy_ev_per_atom": -3.029, "static_dielectric_constant": 6.086, "refractive_index": 1.556, "tauc_gap_ev": 6.436, "bulk_modulus_gpa": 54.073, "shear_modulus_gpa": 32.868, "electronic_dielectric_constant": 2.393, "hse06_gap_between_levels_at_gamma_ev": 5.905, "failures": [], "structure_from_the_learned_potential": {"cubic_cell_side_angstrom": 10.778, "positions_angstrom": {"Al": [[1.789, 3.334, 9.25], [5.519, 9.071, 1.662], [2.496, 1.53, 3.941], [8.601, 9.703, 2.197], [6.662, 4.468, 7.193], [5.179, 6.112, 5.506], [9.992, 3.719, 10.653], [9.935, 3.205, 4.048], [7.762, 4.254, 2.109], [2.138, 6.228, 7.92], [2.654, 6.802, 4.884], [5.026, 1.091, 5.902], [3.776, 3.766, 5.523], [10.338, 1.016, 8.368], [7.963, 5.926, 9.827], [10.481, 5.952, 9.083]], "O": [[0.072, 3.183, 2.547], [5.876, 7.22, 1.778], [4.651, 1.207, 9.967], [10.761, 4.284, 5.503], [4.721, 5.555, 0.062], [9.947, 6.039, 7.39], [4.165, 9.228, 2.62], [6.062, 7.02, 4.361], [5.33, 4.373, 6.067], [6.484, 10.768, 8.56], [0.085, 6.563, 2.524], [0.225, 2.483, 7.576], [6.736, 1.201, 5.656], [2.523, 2.27, 2.343], [2.383, 3.711, 6.634], [1.23, 4.955, 8.783], [7.113, 1.314, 10.703], [2.148, 7.972, 3.78], [2.69, 9.24, 7.324], [1.502, 6.324, 6.187], [0.985, 3.102, 0.1], [6.107, 4.55, 8.863], [3.966, 7.502, 5.878], [6.005, 4.542, 2.318], [4.613, 1.929, 7.406], [7.661, 8.804, 7.224], [9.318, 7.185, 9.708], [9.689, 1.762, 9.96], [3.618, 5.353, 4.664], [7.851, 3.271, 6.917], [10.035, 6.846, 4.915], [8.827, 9.86, 9.298], [9.262, 1.948, 5.068], [6.562, 6.326, 6.811], [0.451, 10.302, 8.231], [10.738, 9.066, 0.052], [10.706, 5.419, 0.231], [3.954, 2.134, 4.834], [8.293, 6.828, 2.963], [5.732, 9.843, 0.19], [1.767, 9.656, 1.769], [2.334, 9.402, 9.938], [6.848, 7.114, 9.245], [8.653, 3.124, 0.954], [9.743, 8.939, 3.253], [1.984, 4.844, 1.766], [6.937, 9.166, 2.867], [7.424, 5.471, 0.649], [8.294, 8.706, 0.795], [4.653, 10.182, 5.863], [2.444, 10.617, 4.065], [8.74, 0.695, 7.348], [2.299, 1.703, 8.857], [1.813, 7.249, 0.644], [1.138, 2.174, 4.905], [8.936, 0.531, 1.634], [1.14, 7.569, 8.557], [8.579, 4.148, 3.565], [3.801, 5.962, 8.334], [5.182, 8.45, 7.82], [9.126, 4.65, 9.394], [3.671, 3.601, 9.378]], "Si": [[2.645, 9.366, 3.113], [1.583, 9.194, 8.494], [9.27, 8.681, 10.335], [9.791, 7.352, 3.408], [4.14, 8.945, 6.693], [1.51, 8.844, 0.436], [1.456, 3.279, 1.752], [7.884, 10.19, 8.025], [8.09, 1.882, 6.137], [5.857, 5.659, 1.184], [6.872, 7.528, 3.152], [4.615, 4.985, 9.317], [5.99, 0.341, 10.072], [3.872, 1.966, 8.801], [10.659, 5.887, 6.012], [0.983, 6.036, 1.309], [0.956, 3.053, 6.232], [6.586, 7.666, 7.775], [8.608, 1.531, 0.441]]}}, "structure_relaxed_by_dft": {"cubic_cell_side_angstrom": 10.754, "positions_angstrom": {"Al": [[1.741, 3.297, 9.171], [5.51, 9.048, 1.659], [2.496, 1.521, 3.931], [8.585, 9.687, 2.204], [6.655, 4.452, 7.19], [5.179, 6.084, 5.496], [9.966, 3.73, 10.632], [9.903, 3.211, 4.037], [7.718, 4.232, 2.114], [2.131, 6.211, 7.898], [2.656, 6.784, 4.869], [5.023, 1.091, 5.892], [3.778, 3.751, 5.511], [10.31, 1.016, 8.356], [7.939, 5.92, 9.822], [10.458, 5.95, 9.06]], "O": [[0.075, 3.21, 2.544], [5.853, 7.203, 1.783], [4.625, 1.198, 9.963], [10.736, 4.276, 5.49], [4.687, 5.543, 0.063], [9.913, 6.034, 7.373], [4.154, 9.214, 2.613], [6.081, 6.979, 4.36], [5.334, 4.349, 6.051], [6.468, 0.004, 8.531], [0.106, 6.547, 2.514], [0.244, 2.501, 7.591], [6.731, 1.212, 5.632], [2.509, 2.241, 2.326], [2.389, 3.707, 6.629], [1.216, 4.94, 8.745], [7.087, 1.33, 10.675], [2.144, 7.944, 3.759], [2.668, 9.211, 7.279], [1.501, 6.312, 6.169], [0.973, 3.096, 0.08], [6.081, 4.518, 8.85], [3.972, 7.482, 5.852], [5.959, 4.52, 2.323], [4.61, 1.926, 7.393], [7.642, 8.777, 7.213], [9.287, 7.175, 9.684], [9.662, 1.76, 9.93], [3.614, 5.332, 4.653], [7.858, 3.265, 6.921], [10.005, 6.825, 4.894], [8.801, 9.849, 9.289], [9.272, 1.943, 5.068], [6.539, 6.304, 6.817], [0.437, 10.277, 8.2], [10.725, 9.042, 0.049], [10.697, 5.427, 0.215], [3.956, 2.124, 4.818], [8.287, 6.807, 2.93], [5.739, 9.805, 0.181], [1.763, 9.654, 1.761], [2.341, 9.391, 9.896], [6.814, 7.101, 9.251], [8.632, 3.125, 0.959], [9.732, 8.928, 3.255], [2.0, 4.827, 1.746], [6.921, 9.145, 2.869], [7.389, 5.452, 0.66], [8.284, 8.68, 0.812], [4.653, 10.161, 5.847], [2.42, 10.586, 4.076], [8.728, 0.697, 7.33], [2.289, 1.663, 8.826], [1.848, 7.245, 0.643], [1.156, 2.177, 4.898], [8.913, 0.534, 1.63], [1.131, 7.544, 8.544], [8.529, 4.134, 3.579], [3.791, 5.949, 8.304], [5.157, 8.436, 7.818], [9.096, 4.651, 9.378], [3.637, 3.585, 9.345]], "Si": [[2.633, 9.348, 3.107], [1.571, 9.172, 8.462], [9.251, 8.665, 10.319], [9.78, 7.337, 3.388], [4.13, 8.923, 6.671], [1.525, 8.838, 0.426], [1.454, 3.266, 1.729], [7.868, 10.169, 8.006], [8.088, 1.88, 6.129], [5.817, 5.641, 1.189], [6.868, 7.504, 3.144], [4.588, 4.963, 9.295], [5.974, 0.342, 10.048], [3.859, 1.955, 8.788], [10.631, 5.881, 5.999], [1.006, 6.029, 1.295], [0.959, 3.054, 6.22], [6.56, 7.647, 7.777], [8.585, 1.536, 0.436]]}}, "run_times": ["melt and quench on the learned potential PET-MAD-S 1.6, 6 runs (97 to 102 atoms): 3,425 to 6,563 s each on 4 vCPUs (AMD EPYC, Intel Xeon).", "r²SCAN+rVV10 relaxation in VASP, 6 runs (97 to 102 atoms): 187 to 408 s each on 16 vCPUs (AMD EPYC, Intel Xeon).", "r²SCAN response to a field in VASP, 4 runs (97 to 102 atoms): 554 to 1,628 s each on 16 vCPUs (AMD EPYC, Intel Xeon).", "r²SCAN+rVV10 force constants in VASP, 4 runs (97 to 102 atoms): 451 to 645 s each on 16 vCPUs (AMD EPYC, Intel Xeon).", "r²SCAN+rVV10 elastic constants in VASP, 6 runs (97 to 102 atoms): 602 to 938 s each on 16 vCPUs (AMD EPYC, Intel Xeon).", "HSE06 levels in VASP, 4 runs (97 to 102 atoms): 114 to 128 s each on 16 vCPUs (AMD EPYC, Intel Xeon).", "r²SCAN optical spectrum in VASP, 4 runs (97 to 102 atoms): 346 to 693 s each on 16 vCPUs (AMD EPYC, Intel Xeon).", "r²SCAN response to a field in VASP (again, by damped steps, as the Born charges had missed their sum rule), 3 runs (97 to 102 atoms): 1,626 to 2,547 s each on 16 vCPUs (AMD EPYC)."]}